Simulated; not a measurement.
{"formula": "PbCu3V2O8Cl2", "space_group": "Ibam", "property": "electronic permittivity and Born charges", "method": {"name": "HSE06 perturbation theory, with the ions held, on the structure from r²SCAN, in its magnetic order", "program": "dft", "known_error": "In our tests of HSE06 on 15 magnetic insulators, beside four in which it gave no value or didn't finish, the electronic permittivity was typically 6% from the measured one, and no crystal's mean error was much over 10%, except in two compounds of Eu, whose values were 20 and 51% too high."}, "notes": ["The indices and the reflectance, at normal incidence, hold well below the gap and above the vibrations, and the polarisability is by Clausius and Mossotti's relation. A single permittivity is a mean over directions, and the single index and the reflectance follow from the mean electronic permittivity. The principal indices are listed lowest first, and the birefringence is their spread.", "Tensors have x along a and y in the plane of a and b, and a Born tensor is that of the atom at its site's listed position, with a row for each direction of the field. An element's sites are numbered in the structure's order.", "The structure's stability wasn't tested in HSE06.", "The values leave out spin–orbit coupling.", "The remaining notes are on the crystal's structure and ground state.", "r²SCAN can choose the wrong magnetic order, or give one to a crystal that really has none."], "caution": "Some of these results are doubtful; see the notes after them.", "structure": {"cell": {"a": 8.927, "b": 11.133, "c": 9.29}, "sites": [["Pb", "4a", 0, 0, 0.25], ["Cu", "4d", 0.5, 0, 0], ["Cu", "8j", 0.2495, 0.3294, 0], ["V", "8g", 0, 0.2955, 0.25], ["O", "16k", 0.098, 0.3897, 0.1343], ["O", "16k", 0.1145, 0.2023, 0.3433], ["Cl", "8j", 0.1875, 0.0842, 0]], "relaxed_in": "r²SCAN", "starting_structure": "a measured one from the Crystallography Open Database"}, "values": {"electronic_permittivity": 4.41, "refractive_index": 2.1, "principal_refractive_indices": [2.031, 2.104, 2.162], "birefringence": 0.131, "reflectance_below_the_gap": 0.126, "electronic_polarisability_Å3_per_formula_unit": 29.3, "electronic_permittivity_tensor": [[4.12, 0, 0], [0, 4.43, 0], [0, 0, 4.67]], "born_charges_e": [{"site": "Pb", "mean": 3.46, "tensor": [[2.36, 0, 0], [0, 4.39, 0], [0, 0, 3.62]]}, {"site": "Cu1", "mean": 2.42, "tensor": [[1.75, 0.04, 0], [1.15, 3.12, 0], [0, 0, 2.4]]}, {"site": "Cu2", "mean": 2.54, "tensor": [[2.95, -0.39, 0], [-0.08, 1.89, 0], [0, 0, 2.77]]}, {"site": "V", "mean": 4.2, "tensor": [[3.74, 0, -0.28], [0, 4.17, 0], [-0.62, 0, 4.68]]}, {"site": "O1", "mean": -2.09, "tensor": [[-1.71, -0.47, 0.93], [-0.33, -2.04, 1.06], [1.08, 1.29, -2.52]]}, {"site": "O2", "mean": -1.97, "tensor": [[-1.94, 0.68, -1.06], [0.63, -2.13, 0.6], [-1.07, 0.67, -1.85]]}, {"site": "Cl", "mean": -1.55, "tensor": [[-1.44, -0.31, 0], [-0.15, -1.48, 0], [0, 0, -1.73]]}]}, "measured": ["Measured: refractive index 2.35 (leningradite, single crystal, at 589 nm, greatest principal value).", "Measured: refractive index 2.29 (leningradite, single crystal, at 589 nm, middle principal value)."], "ground_state": {"method": "r²SCAN", "program": "dft", "energy_above_hull_meV_per_atom": 0, "magnetic_order": "antiferromagnetic"}, "notes_on_the_results": {"notes": ["Where the gap without exact exchange is narrow or closed, as it is here, HSE06's electronic permittivity can be far off. In our test on PbS, as HSE06 relaxed it, it was 24% too low.", "The remaining notes are on the crystal's structure and ground state.", "Learned potentials relaxed some other structures of this formula and put them higher, and DFT didn't calculate them, so one may still be lower.", "Without a U, the gap in r²SCAN of a compound with moments on an open d shell can be several times too narrow."]}, "run_times": {"this_property": ["HSE06 single point (64 atoms, 8 k-points, spin-polarised): 4.5 min on 16 vCPUs (Intel Xeon).", "HSE06 DFPT permittivity and Born charges with their ground state (64 atoms, 8 k-points, further k-points of its own for the field's response, spin-polarised): 43 min on 32 vCPUs (Intel Xeon).", "Together these used 24 vCPU-hours."]}}